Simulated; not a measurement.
{"film": "amorphous In–Ga–Zn oxide (In:Ga:Zn = 2:1:2)", "defect": "one added H", "method": "Plane-wave PAW DFT in VASP 6.6.1, with the potentials In_d, Ga_d_GW, Zn, O and H, at 450 eV, in a periodic amorphous cell of about 72 metal atoms, made self-consistent at the one k-point (¼, ¼, ¼). Each run begins with a rough one in PBEsol, which in a charged cell gives a BRMIX warning, as it starts from neutral atoms. Every run is a single point at a structure that r²SCAN relaxed in our DFT code, in a cell that a learned potential had quenched. A defect's structure is a minimum from a search about one site. It needn't be the lowest there, nor its charge the stable one. The cell has one defect for about 100 O, and a uniform background cancels any charge. Its O are matched to the perfect film's by the least movement, which also names any vacant site, and a distance from the defect is from the nearest of that site and its H. r²SCAN and LAK are meta-GGAs, and HSE06 is a screened hybrid. A shift is a core electron's binding energy, as XPS sees it, less its element's mean in the perfect cell. An initial-state shift has no hole, and is that of the depth of r²SCAN's 1s level, for the metals too. A shift with the hole comes from the cost in total energy of taking an electron from one atom's O 1s, In 3d, Ga 2p or Zn 2p shell and out of the cell, while the valence electrons relax, without spin, and the atoms and the other core electrons are held. That cost less the 1s level's depth is set against its mean over eight O, or two atoms of that metal, drawn at random from the perfect cell, and the difference is added to the initial-state shift. A defect's cell is aligned with the perfect one on the levels of the half of the atoms that lie furthest from the defect. The atoms described are any hydroxyl's O, the nearest metal to any H on metal and, where electrons are trapped, the nearby metal or pair of metals whose spheres gain most s electrons in r²SCAN. Beside an H, those must also match the metals that hold the electrons in our DFT code. If that leaves no O or no metal, the most changed one is added, which is that within 4 Å whose 1s level the defect moves most, up or down. In, Ga and Zn count as bonded to O within 2.65, 2.35 and 2.5 Å, and to H within 2.45, 2.2 and 2.25, and H to O within 1.3.", "film's_making": "The film is modelled by 7 cubic, periodic and stoichiometric cells of 161 atoms, with no surface and no hydrogen of their own. A learned potential cooled each from a melt, at 10 K/ps from 1,900 to 700 K, at no pressure. 1 more of this film's cells was dropped for beginning to crystallise. r²SCAN relaxed the cells to zero pressure, though a cube keeps a shear stress of about 1 GPa, and aged them: it put a vacancy (neutral, and +2) or a proton at each O, or a hydride beside each metal atom, relaxed, undid that and relaxed again, and kept any form that was over 0.04 eV lower with no O–O or metal–metal bond. A wider search can still find lower ones. A sputtered or ALD film isn't made so, and its structure may differ.", "known_errors": "An initial-state shift can have the wrong sign beside a defect: in our first 450 or so defects, r²SCAN's hole added 0.4 to 1.0 eV at a hydroxyl, and took 0.3 to 1.0 eV from a metal with trapped electrons, 0.2 ± 0.1 from a hydride's metal and 0.1 ± 0.2 from an O beside a vacancy. Beside a charged defect that was alone, with no free carriers, the shifts would be roughly 0.2 eV higher for each positive charge and lower for each negative one, which can be 100% of them, and that isn't added. The few drawn atoms leave the zero of the shifts with a hole unsure by about 0.04 eV, or 8% of a shift of 0.5 eV. In five defects' cells, a cutoff of 600 eV or four k-points moved r²SCAN's shifts by at most 0.01 eV, or 2% of their mean size. Between gases, such shifts were within about 5% of those of PySCF with all electrons, though each metal had only two or three gases. No larger cell was tried, and no second code has repeated a film.", "lab_check": "Against hydroxyls' measured O 1s shifts in eight crystalline hydroxides and oxyhydroxides, r²SCAN's were 14% (0.16 eV) off on average, mostly too small, which passes our bar of 25%. LAK's and HSE06's were 12% off. In amorphous InGaZnO₄, ZnGa₂O₄ and ZnAl₂O₄, seven separations of O 1s from a metal's line, less the same in that metal's own oxide, were 92% (0.23 eV) off in r²SCAN, which misses that bar, though the sources themselves scatter by 0.1 to 0.3 eV. The shifts of metal–metal bonds in GaSe and InSe had the right sign and were 33% too small, but are too few for a test. No shift at a vacancy or a hydride was checked.", "series": "XPS shifts: added H atoms in amorphous In–Ga–Zn oxide (In:Ga:Zn = 2:1:2)", "cell": {"name": "cell 1, site 73", "atoms_with_no_defect": "In28 Ga14 Zn28 O91", "side_Å": 12.74, "film's_density_g/cm³": 6.03}, "charge": "−1", "hydrogen_is": "a hydroxyl", "atoms_within_4_Å_of_the_defect_or_described_below,_by_their_numbers_in_this_cell,_xyz_in_Å": "H 161: 0.00 0.00 0.00; O 73: 0.30 -0.54 0.75; O 143: -1.72 1.14 -0.01; Zn 63: 0.69 0.84 2.05; In 9: -2.08 -0.61 1.25; Zn 45: 1.94 -1.62 0.25; In 2: 1.88 1.46 -0.98; Ga 30: -0.49 2.58 -0.61; O 119: -1.77 -2.06 -0.25; O 115: -0.41 -0.21 -2.73; In 5: -0.34 -2.14 -1.83; O 84: -1.20 0.90 2.64; O 105: 2.99 -0.36 -0.76; O 82: 1.09 -3.14 -0.59; Zn 62: -2.10 2.47 1.93; O 118: 1.46 2.64 2.32; Ga 33: -2.20 0.03 -3.13; O 79: -1.71 2.81 -1.99; Ga 32: -3.17 2.03 -0.88; O 101: 2.09 0.32 3.31; O 103: -0.93 3.73 0.84; O 106: 2.72 -2.11 1.92", "about_this_form": ["In r²SCAN this form's highest filled level lies over the conduction edge or within 0.3 eV of it, so in a larger cell the band may take its electrons.", "Its H is bonded as at charge +1, and metals nearby trap the two further electrons. Except in Ga-rich films with no In, such forms nearly always lie over their site's form at +1 in HSE06, even with the Fermi level at the conduction edge.", "The film doesn't go back once this defect is undone, so its changes include a lasting rearrangement."], "atoms": [{"line": "O 1s of atom 73", "is": "a hydroxyl's O", "neighbours_(and_how_many_O_each_metal_has)": "Zn at 1.94 Å (4 O), Zn at 2.03 Å (4 O), In at 2.43 Å (6 O); H at 0.973 Å", "from_the_defect_Å": 0.97, "in_the_perfect_film": "Zn at 1.90 Å (4 O), Ga at 1.96 Å (5 O), In at 2.08 Å (5 O)", "moved_from_there_Å": 1.49, "initial-state_shift_in_r²SCAN_eV": 0.59, "of_which_the_change_from_the_perfect_film_eV": 0.8, "shift_with_the_hole_eV": {"r²SCAN": 1.0, "LAK": 1.04, "HSE06": 0.92}}, {"line": "In 3d of atom 2", "is": "a metal with a share of the trapped electrons", "neighbours": "O at 2.10, 2.14, 2.16 and 2.47 Å; nearest metal Ga at 2.65 Å", "from_the_defect_Å": 2.58, "in_the_perfect_film": "O at 2.08, 2.09, 2.10, 2.11 and 2.15 Å; nearest metal Ga at 2.95 Å", "moved_from_there_Å": 0.28, "s_electrons_gained_in_r²SCAN": 0.15, "initial-state_shift_in_r²SCAN_eV": -0.15, "of_which_the_change_from_the_perfect_film_eV": 0.31, "shift_with_the_hole_eV": {"r²SCAN": -0.89, "LAK": -0.94, "HSE06": -1.01}}, {"line": "Ga 2p of atom 30", "is": "a metal with a share of the trapped electrons", "neighbours": "O at 1.86, 1.90, 1.91 and 1.99 Å; nearest metal In at 2.65 Å", "from_the_defect_Å": 2.7, "in_the_perfect_film": "O at 1.91, 1.92, 1.92, 1.96 and 1.99 Å; nearest metal In at 2.95 Å", "moved_from_there_Å": 0.48, "s_electrons_gained_in_r²SCAN": 0.06, "initial-state_shift_in_r²SCAN_eV": -0.1, "of_which_the_change_from_the_perfect_film_eV": 0.16, "shift_with_the_hole_eV": {"r²SCAN": -0.74, "LAK": -0.8, "HSE06": -0.85}}], "other_atoms_within_4_Å": {"columns": "the atom (and its neighbours), its distance from the defect in Å, its initial-state shift in r²SCAN, and the change in that from the perfect film, in eV", "rows": ["O 143 (InGa2Zn, was InGa2) 2.07 -0.47 -0.08", "Zn 63 (4 O) 2.32 0.02 0.12", "In 9 (6 O, was 5 O) 2.50 0.31 0.12", "Zn 45 (4 O, was 3 O) 2.54 -0.52 -0.78", "O 119 (In2Zn) 2.72 -0.56 -0.06", "O 115 (InGaZn) 2.77 0.26 0.41", "In 5 (6 O) 2.84 0.17 0.12", "O 84 (InZn3) 3.04 0.13 -0.34", "O 105 (In2Zn) 3.10 -0.41 -0.18", "O 82 (In2Zn) 3.37 -0.38 -0.13", "Zn 62 (5 O, was 4 O) 3.77 -0.07 -0.18", "O 118 (Ga2Zn) 3.81 0.18 0.27", "Ga 33 (4 O, was 5 O) 3.83 0.47 0.21", "O 79 (InGa2, was In2Ga2) 3.85 -0.44 -0.19", "Ga 32 (5 O) 3.86 -0.12 -0.09", "O 101 (In2GaZn) 3.92 -0.18 -0.11", "O 103 (InGa2Zn, was Ga2Zn) 3.94 0.21 0.10", "O 106 (In3Zn) 3.95 -0.22 -0.17"]}, "initial-state_shifts_in_r²SCAN_of_the_cell's_90_O_other_than_a_hydroxyl's": {"mean_change_from_the_perfect_film_of_the_11_within_4_Å_eV": -0.04, "greatest_eV": {"here": 1.13, "at_the_same_sites_in_the_perfect_film": 1.14}, "number_over_+0.8_eV": {"here": 1, "at_the_same_sites_in_the_perfect_film": 1}}, "rough_addition_to_the_shifts_beside_the_defect_if_it_were_alone,_with_no_background_or_free_carriers,_as_a_point_charge_in_the_film's_calculated_static_permittivity_eV": -0.2, "mean_seconds_for_one_hole_on_16_vCPUs,_with_the_last_two_starting_from_r²SCAN's_orbitals": {"the start in PBEsol": 206, "r²SCAN": 348, "LAK": 448, "HSE06": 2279}, "run_times": ["r²SCAN ground state, with core levels and field gradients, in VASP, 2 runs (161 to 162 atoms): 539 to 555 s each on 16 vCPUs (Intel Xeon).", "single points with a core hole in r²SCAN, then LAK, then HSE06, in VASP, 3 runs (162 atoms): 2,765 to 3,970 s each on 16 vCPUs (AMD EPYC, Intel Xeon).", "LAK ground state, with core levels and field gradients, in VASP (162 atoms): 880 s on 16 vCPUs (AMD EPYC).", "HSE06 ground state, with core levels and field gradients, in VASP (162 atoms): 2,639 s on 16 vCPUs (Intel Xeon)."]}